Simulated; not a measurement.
{"formula": "TlMnVCl6", "space_group": "C2", "property": "orbital make-up of the electronic states", "method": {"name": "r²SCAN+U+rVV10 (U = 1.7 eV on Mn and 1 eV on V), with Löwdin's projections of the states", "program": "our DFT code", "known_error": "In our tests on eleven compounds of Cr to Ni, VASP's U, which acts on other orbitals than our DFT code's, gave the d states 1 to 9 points more of the valence edge, in one made the lowest empty state another band's, and moved the d states' centre up by up to 0.4 eV and the anion's p down by up to 0.6 in the five where those were compared, while another choice of orbitals often changes a share by 10 to 60% of itself."}, "notes": ["Our DFT code projects the states on free atoms' orbitals, made orthogonal by Löwdin's method, and our own script averages over energy, so counts and shares are approximate.", "A shell's centre is the mean energy of the middle 80% of its filled states, over all its element's atoms, and its marks are the means around their 10% and 90% points. Its count includes its share of the bonds, so a formally empty shell has one too.", "Energies are from the valence-band top, and states are counted down to −12 eV, or −17 for Tl 6s, Tl 6p, V 3d and Cl 3p. A shell may have gaps between its marks, so its centre is a mean and needn't be a level. Weight in a distant band can pull a mark far out, and the centre too.", "The U lowers the filled states of the shell that it acts on and raises the empty ones, so these figures depend on its size.", "The shares of the highest filled and the lowest empty state are means over any states that are degenerate with them. Those within 0.3 eV can differ, since a flatter band nearby can outweigh that state.", "The rest of the states lies in shells that aren't named, such as most elements' outer s, or in no orbital, as between the atoms. Most metals' empty p shells aren't projected on, so their neighbours' counts and shares take in part of that weight.", "These states are calculated without spin–orbit coupling, which would split Tl 6p.", "The remaining notes are on the crystal's structure and ground state.", "In our tests on five chlorides and bromides, the gap in r²SCAN with a U was up to 1.5 eV too narrow.", "r²SCAN+U+rVV10 can choose the wrong magnetic order, or give one to a crystal that really has none.", "With a U, an order of the d orbitals can distort a crystal far more than it really does."], "caution": "The crystal's structure or ground state is in some doubt; see the notes after the results.", "structure": {"cell": {"a": 6.426, "b": 11.11, "c": 6.842, "beta": 90.6}, "sites": [["Tl", "2a", 0, 0, 0], ["Mn", "2b", 0, 0.332, 0.5], ["V", "2b", 0, 0.667, 0.5], ["Cl", "4c", 0.1221, 0.5066, 0.7072], ["Cl", "4c", 0.1755, 0.8079, 0.7052], ["Cl", "4c", 0.1972, 0.1804, 0.7036]], "relaxed_in": "r²SCAN+U+rVV10 (U = 1.7 eV on Mn and 1 eV on V)", "starting_structure": "a calculated one from the Alexandria database"}, "values": {"filled_shells": {"Tl 6s": {"electrons_per_atom": 2.0, "centre_eV": -3.27, "lower_mark_eV": -5.1, "upper_mark_eV": -0.8}, "Tl 6p": {"electrons_per_atom": 0.7, "centre_eV": null, "lower_mark_eV": null, "upper_mark_eV": -1.6}, "Mn 3d": {"electrons_per_atom": 5.2, "centre_eV": -2.95, "lower_mark_eV": -4.3, "upper_mark_eV": -0.8}, "V 3d": {"electrons_per_atom": 3.4, "centre_eV": -2.09, "lower_mark_eV": -5.2, "upper_mark_eV": -0.3}, "Cl 3p": {"electrons_per_atom": 5.5, "centre_eV": -2.73, "lower_mark_eV": -4.4, "upper_mark_eV": -1.2}}, "shares_within_0.3_eV_of_the_valence_band_top_percent": {"Cl 3p": 49, "V 3d": 29, "Mn 3d": 16, "Tl 6s": 5, "Tl 6p": 1, "the rest": 1}, "shares_within_0.3_eV_of_the_conduction_band_bottom_percent": {"V 3d": 84, "Cl 3p": 13, "Tl 6p": 1, "the rest": 1}, "shares_of_the_highest_filled_state_percent": {"Cl 3p": 61, "Mn 3d": 21, "Tl 6s": 11, "V 3d": 7, "the rest": 1}, "shares_of_the_lowest_empty_state_percent": {"V 3d": 87, "Cl 3p": 7, "Tl 6p": 3, "the rest": 2}, "other_spins_edge_below_the_valence_band_top_eV": 0.48, "other_spins_edge_above_the_conduction_band_bottom_eV": 1.26, "top_and_bottom_have_opposite_spins": false}, "ground_state": {"method": "r²SCAN+U+rVV10", "program": "our DFT code", "energy_above_hull_meV_per_atom": 28, "magnetic_order": "ferromagnetic", "kind_of_order_is_decided_in_this_method": false}, "notes_on_the_results": {"notes": ["Part of Tl 6p lies far down, among the s bands, which pull its lower mark down to −15.1 eV, and can pull its centre too, which comes out at −5.92 eV, so neither is given as a value.", "The remaining notes are on the crystal's structure and ground state.", "The crystal's relaxation began in space group P312 with 9 atoms in the primitive cell, and didn't keep that symmetry.", "The magnetic order is undecided, since the lowest states are too close to rank with confidence.", "The gap depends on the order: in r²SCAN+U+rVV10 and on the same k-points, another state, with opposed spins and no net moment, has a gap that is 0.20 eV wider.", "The electrons with a U may settle in several states, and this is the lowest that a search found in this cell."]}, "run_times": {"this_property": ["Our DFT code, r²SCAN+U+rVV10 single point with density of states (9 atoms, 100 k-points, 800-point k-mesh for the density of states, spin-polarised): 87 s on 16 vCPUs (AMD EPYC)."]}}